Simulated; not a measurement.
{"formula": "C36H30O6", "space_group": "P-1", "property": "relaxed structure and formation energy", "method": {"name": "r²SCAN+rVV10", "program": "dft", "known_error": "On molecular and organic crystals with hydrogen in our tests, none with a Hubbard U, it put 14 formation energies 0.1 eV per atom below their measured enthalpies, and made volumes 5% too small, on average. Its competing phases and elements may have used any of our builds. Put on one zero, their energies agreed within 0.13 meV per atom in nine of ten, but about one magnetic run in fifty ended in another state."}, "notes": ["The hull is built from a list of measured and predicted phases of these elements, in the same method. Most of those were relaxed by a learned potential and then loosely by DFT, which in a few left the potential's cell as it was.", "The formation energy leaves out zero-point energy, which matters with so much hydrogen.", "The cohesive energy is relative to free atoms, and not to free molecules.", "An organic compound can lie far above the hull and still keep, since its bonds change only over high barriers.", "The groups are judged by their atoms' distances, and leave out bonds to metals.", "A label such as C1 counts that element's sites, in the structure's order.", "The formation energy is relative to graphite, H₂ molecules and O₂ molecules.", "Our list of phases has no other structure of this formula, so none was compared.", "In a crystal of molecules, the gap in r²SCAN+rVV10 was typically 35 to 45% narrower than by G₀W₀ in our tests."], "structure": {"cell": {"a": 7.592, "b": 8.319, "c": 11.523, "alpha": 97.54, "beta": 99.83, "gamma": 99.13}, "sites": [["C", "2i", 0.015, 0.2073, 0.1011], ["C", "2i", 0.0611, 0.3853, 0.6014], ["C", "2i", 0.0943, 0.4246, 0.7278], ["C", "2i", 0.1102, 0.9098, 0.8708], ["C", "2i", 0.2134, 0.2303, 0.1075], ["C", "2i", 0.2262, 0.3922, 0.5691], ["C", "2i", 0.2506, 0.7139, 0.9376], ["C", "2i", 0.282, 0.8591, 0.8962], ["C", "2i", 0.2783, 0.4497, 0.7659], ["C", "2i", 0.2817, 0.3724, 0.452], ["C", "2i", 0.2858, 0.914, 0.5924], ["C", "2i", 0.3114, 0.8223, 0.2049], ["C", "2i", 0.3709, 0.5992, 0.9726], ["C", "2i", 0.3799, 0.9539, 0.3021], ["C", "2i", 0.3916, 0.4735, 0.8846], ["C", "2i", 0.4355, 0.0313, 0.6746], ["C", "2i", 0.4583, 0.7622, 0.1757], ["C", "2i", 0.4781, 0.627, 0.0882], ["H", "2i", -0.0043, 0.4309, 0.7843], ["H", "2i", 0.0684, 0.6417, 0.4592], ["H", "2i", 0.0837, 1.0201, 0.8365], ["H", "2i", 0.1641, 0.313, 0.3827], ["H", "2i", 0.1714, 0.7773, 0.1619], ["H", "2i", 0.1853, 0.9784, 0.5482], ["H", "2i", 0.2152, 0.8277, 0.6409], ["H", "2i", 0.2483, 0.2546, 0.0226], ["H", "2i", 0.262, 0.1192, 0.1284], ["H", "2i", 0.2866, 0.3345, 0.176], ["H", "2i", 0.302, 0.0295, 0.348], ["H", "2i", 0.3361, 0.4906, 0.4277], ["H", "2i", 0.3395, 0.8443, 0.5241], ["H", "2i", 0.3876, 0.2975, 0.4513], ["H", "2i", 0.4127, 0.9218, 0.8857], ["O", "2i", 0.0697, 0.672, 0.9407], ["O", "2i", 0.3605, 0.4322, 0.6689], ["O", "2i", 0.3864, 0.1477, 0.7509]], "relaxed_in": "r²SCAN+rVV10", "before_relaxation": {"source": "a measured one from the Crystallography Open Database", "space_group": "P-1", "cell": {"a": 7.657, "b": 8.565, "c": 11.673, "alpha": 98.05, "beta": 101.16, "gamma": 97.86}, "sites": [["C", "2i", 0.0163, 0.212, 0.1018], ["C", "2i", 0.0627, 0.3808, 0.5994], ["C", "2i", 0.0953, 0.4198, 0.7252], ["C", "2i", 0.1027, 0.8997, 0.8706], ["C", "2i", 0.2129, 0.2339, 0.106], ["C", "2i", 0.2241, 0.3871, 0.5696], ["C", "2i", 0.25, 0.7101, 0.9339], ["C", "2i", 0.2756, 0.8498, 0.894], ["C", "2i", 0.2766, 0.4458, 0.7652], ["C", "2i", 0.281, 0.3645, 0.4546], ["C", "2i", 0.2853, 0.9222, 0.5973], ["C", "2i", 0.3142, 0.8162, 0.203], ["C", "2i", 0.3727, 0.5985, 0.9702], ["C", "2i", 0.383, 0.9463, 0.2988], ["C", "2i", 0.3916, 0.4726, 0.8848], ["C", "2i", 0.4351, 0.0358, 0.68], ["C", "2i", 0.4595, 0.7611, 0.1721], ["C", "2i", 0.48, 0.6272, 0.0852], ["H", "2i", 0.0069, 0.4264, 0.7719], ["H", "2i", 0.0521, 0.645, 0.4537], ["H", "2i", 0.0771, 0.9939, 0.8412], ["H", "2i", 0.1761, 0.316, 0.3911], ["H", "2i", 0.1908, 0.7759, 0.1677], ["H", "2i", 0.1975, 0.9818, 0.5583], ["H", "2i", 0.226, 0.8498, 0.6415], ["H", "2i", 0.2345, 0.2488, 0.0279], ["H", "2i", 0.2603, 0.139, 0.1281], ["H", "2i", 0.2741, 0.3282, 0.1649], ["H", "2i", 0.3138, 0.0088, 0.3399], ["H", "2i", 0.3326, 0.4685, 0.4388], ["H", "2i", 0.3336, 0.8598, 0.5373], ["H", "2i", 0.3721, 0.2942, 0.4582], ["H", "2i", 0.3864, 0.9045, 0.8834], ["O", "2i", 0.0714, 0.6692, 0.9383], ["O", "2i", 0.36, 0.4283, 0.6704], ["O", "2i", 0.3841, 0.1482, 0.7575]]}}, "values": {"formation_energy_eV_per_atom": -0.107, "energy_above_hull_meV_per_atom": 240, "cohesive_energy_eV_per_atom": 5.17, "band_gap_eV": 2.34, "gap_is_direct": false, "least_direct_gap_eV": 2.42, "density_g_per_cm3": 1.33, "volume_Å3_per_atom": 9.7, "magnetic_order": "none", "covalent_groups_of_non_metals_per_formula_unit": {"C36H30O6": 1}, "dimensions_of_bonding": 0, "is_polar": false, "nearest_neighbours_Å": {"C–H": 1.08, "C–C": 1.36, "C–O": 1.36}, "neighbours": {"C1, C6, C7, C9, C16 and C17": "2 C at 1.36 to 1.48 Å and 1 O at 1.36 to 1.37 Å", "C2, C3, C4, C8, C12 and C14": "1 H at 1.08 Å and 2 C at 1.36 to 1.43 Å (C–C–C 106 to 107°)", "C5, C10 and C11": "3 H at 1.09 to 1.10 Å and 1 C at 1.48 Å", "C13, C15 and C18": "3 C at 1.41 to 1.47 Å", "H1, H2, H3, H4, H5, H6, H7, H8, H9, H10, H11, H12, H13, H14 and H15": "1 C at 1.08 to 1.10 Å", "O1, O2 and O3": "2 C at 1.36 to 1.37 Å (107 to 108° apart)"}, "lowest_mixture_of_other_formulas": [{"formula": "C", "share_of_atoms": 0.438}, {"formula": "CH4", "space_group": "I-43m", "share_of_atoms": 0.312, "formation_energy_eV_per_atom": -0.258, "structure_is_from": "the Materials Project"}, {"formula": "H2O", "space_group": "R-3", "share_of_atoms": 0.25, "formation_energy_eV_per_atom": -1.067, "structure_is_from": "the Materials Project"}], "energy_above_that_mixture_meV_per_atom": 240}, "measured": ["Measured at 93 K: a = 7.657 Å, b = 8.565 Å, c = 11.673 Å, α = 98.05°, β = 101.16° and γ = 97.86° (Journal of Organic Chemistry, 2013; COD 4028036). The relaxed volume is 4.7% smaller. In the measured cell, the relaxed fractional coordinates put every atom but H within 0.10 Å of its measured place, and every H within 0.25 Å. A measured place of H is often rough, above all where it was found with X-rays, which hardly see H and put it too near the atom that it is bonded to."], "notes_on_the_results": {"notes": ["DFT reaches this structure both by itself and after a learned potential has taken the relaxation's first steps. No distortion of lower symmetry was looked for, except any that an order of spins or orbitals brings, so the crystal may be unstable against one.", "The strongest bonds, judged by their lengths, form separate C₃₆H₃₀O₆ groups, and the shortest contact between those is H–H at 2.20 Å. Between atoms other than H it is C–O at 3.18 Å.", "No moments survive from a start with parallel spins.", "The band gap is indirect, from the zone-boundary point k = (0.5, 0, 0) to the zone-boundary point k = (0, 0, 0.5). The least direct gap lies at the zone-boundary point k = (0.5, 0, 0). Here k is in the reciprocal axes of the conventional cell."]}, "run_times": {"relaxation_and_ground_state": ["The learned potential PET-MAD, first guess at the structure, which DFT may not use (72 atoms): 69 s on 4 vCPUs (AMD EPYC).", "r²SCAN+rVV10 single point, 2 runs (72 atoms, spin-polarised): 13 s (12 k-points) and 34 s (18 k-points) on 16 vCPUs (Intel Xeon).", "r²SCAN+rVV10 relaxation, 4 runs (72 atoms): from 24 s (18 k-points, 2 steps) to 72 s (12 k-points, 14 steps) on 16 vCPUs (Intel Xeon), summing to 2.9 min.", "r²SCAN+rVV10 single point with band energies, 3 runs (72 atoms, 18 k-points): from 19 s (bands at 15 k-points) to 27 s (bands at 39 k-points) on 16 vCPUs, summing to 66 s.", "Together these used 82 vCPU-minutes."]}}